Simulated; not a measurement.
{"title": "GeH₃Cl(g) → GeH₃* + Cl*, at whichever two nearby dimer atoms give the lowest path (bare Si and bare Si) on Si(001)-2×1", "sort": "dissociative adsorption", "process": "epitaxy on Si from the vapour, or its doping, pretreatment or contamination", "equation": "GeH₃Cl(g) → GeH₃* + Cl*", "surface": "Si(001)-2×1: rows of dimers, eight to a cell. It is clean. The site is whichever two nearby dimer atoms give the lowest path (Si and Si), which are bare. In the equation, * marks a group on the surface.", "molecules": ["chlorogermane"], "series": [{"series": "dissociative adsorption, as the reaction changes (crystal: Si; face: (001)-2×1; cover of the other sites: none; at whichever two nearby dimer atoms give the lowest path (bare Si and bare Si))", "what_changes": "the reaction", "here": "GeH₃Cl(g) → GeH₃* + Cl*"}, {"series": "dissociative adsorption, as the crystal changes (reaction: GeH₃Cl(g) → GeH₃* + Cl*; face: (001)-2×1; cover of the other sites: none; site: whichever two nearby dimer atoms give the lowest path)", "what_changes": "the crystal", "here": "Si, at whichever two nearby dimer atoms give the lowest path (bare Si and bare Si)"}], "method": {"slab": "The slab has 7 atomic layers, and was built at the bulk's r²SCAN+rVV10 lattice constants. Its lowest two layers are held, as is the underside's ending of H. The top's reconstruction and cover were chosen, and weren't tested against others. For this record DFT relaxed all but the 64 held atoms of the slab's 144 (Si₁₁₂H₃₂), in a periodic cell of 15.37 by 15.37 Å at 90° (2.36 nm²) that is 25 Å high.", "dft": "Plane-wave PAW DFT in our DFT code, with a cutoff of 510 eV (around which the plane waves fade out), the single k-point (0.25, 0.25), Gaussian smearing of 0.02 eV and a dipole correction. Each gas is one molecule in a box, at the same cutoff. Structures were converged on r²SCAN+rVV10's own forces, to 0.03 eV/Å unless a doubt says otherwise, by our optimiser, in which a learned potential only chooses the next point. Each energy is then a single point with a search for lower electronic states, magnetic ones included. The values in HSE06-D3(BJ), rev-vdW-DF2 and RPBE are such single points on r²SCAN+rVV10's structures, and not those methods' own minima or saddles. RPBE has no dispersion term, so can put a state that dispersion binds, as it does a large adsorbed molecule, far too high.", "search": "Paths were searched with the potential PET-MAD (PET-MAD-S 1.6, learned from r²SCAN without spin), with D3(BJ) added. From 10 choices of reacting atoms it relaxed 137 poses with the bonds half made, tried to climb from 22 of them to saddles, and drove the bonds from 26 other starts, and found 12 paths, repeats included. The choices were of these sorts: the two halves go to the two atoms of one dimer; the two halves go to neighbouring atoms of two dimers in one row; the two halves go to facing atoms of two dimer rows; the two halves go to opposite ends of two neighbouring dimers. 4 of the lowest paths were then tried in DFT. The record gives one that runs downhill from the gas if there is one, and otherwise the lowest, preferring those without side reactions. Each saddle has a negative curvature in DFT, and was followed down on both sides. A lower path, or another reaction altogether, may exist. Any barrier between the gas and the path's start wasn't searched for in DFT.", "zero_point_terms": "They are harmonic, from the vibrations of 13 atoms at and around the reacting bonds, with all the others held. Each is for r²SCAN+rVV10's own states, and needn't suit a method whose value is between others.", "warnings": "The optimiser's points go through the program's interface for dynamics, which can warn of a trajectory's energy whenever the search jumps to an unrelated structure. A real change of electronic state at a given structure shows against its single point, and is then listed as a doubt."}, "known_errors": ["This sort of step missed our check against measurements. Against 3 measured activation energies of hydrides' and HCl's sticking on Si(001) and Ge(001), with zero-point terms added and the lowest of our mechanisms for each, r²SCAN+rVV10 was off by 0.33 eV on average (98% of their mean size), and too low in each. On the same structures the error was 0.26 eV (77%) in HSE06-D3(BJ), 0.21 eV (62%) in rev-vdW-DF2, 0.19 eV (57%) in RPBE. An apparent activation energy of sticking is only a rough measure of the saddle's energy from the gas.", "In 94 random steps of this kind, a second search with two to four times the tries found a path more than 0.1 eV lower, or one with no barrier, in 6, where barriers averaged 1.0 eV. Six slower ones hadn't ended, and neither search can find a mechanism that wasn't among its routes.", "On our structures, mostly of non-metals, VASP's single points repeated 133 of r²SCAN+rVV10's barriers to 0.008 eV on average (1% of their mean size), and 159 reaction energies to 0.012 eV (1%). A finer k-mesh moved such values by under 0.01 eV on average (under 1%), and by 0.17 eV at most.", "Energies are electronic ones, extrapolated to no smearing, with no zero-point, thermal or entropy terms and no spin–orbit coupling. They hold for this slab and coverage, and the slab's size wasn't varied for this case."], "doubts": ["Some of these results are doubtful; see the notes after them."], "reacting_bonds": {"site_and_mechanism": "the two halves go to facing atoms of two dimer rows", "bonds_to_form": ["Ge145–Si11", "Cl146–Si10"], "bonds_to_break": ["Ge145–Cl146"]}, "outcome": "One saddle was found on the path.", "values": [{"quantity": "barrier", "definition": "The energy of the saddle less that of the adsorbed complex. The path itself starts 0.06 eV above the latter, and no barrier between those two was calculated.", "eV": {"r²SCAN+rVV10": 0.09, "HSE06-D3(BJ)": 0.11, "rev-vdW-DF2": 0.1, "RPBE": 0.0}, "agreement": "The slab's 3 methods with dispersion span 0.02 eV.", "zero_point_term_to_add_eV": {"r²SCAN+rVV10": 0.01}}, {"quantity": "saddle's energy from the gas", "definition": "The energy of the saddle less that of the reactants apart. It's negative where the saddle lies below the gas's level.", "eV": {"r²SCAN+rVV10": -0.61, "HSE06-D3(BJ)": -0.75, "rev-vdW-DF2": -0.57, "RPBE": 0.08}, "agreement": "The slab's 3 methods with dispersion agree on the sign, and span 0.18 eV, or 30% of r²SCAN+rVV10's value. RPBE, without dispersion, has the opposite sign to r²SCAN+rVV10.", "zero_point_term_to_add_eV": {"r²SCAN+rVV10": 0.02}}, {"quantity": "reverse barrier", "definition": "The energy of the saddle less that of the path's end.", "eV": {"r²SCAN+rVV10": 1.88, "HSE06-D3(BJ)": 1.75, "rev-vdW-DF2": 1.49, "RPBE": 1.61}, "agreement": "The slab's 3 methods with dispersion span 0.39 eV, or 21% of r²SCAN+rVV10's value.", "zero_point_term_to_add_eV": {"r²SCAN+rVV10": -0.01}}, {"quantity": "largest rise", "definition": "Each method's own largest rise from one state to a later one, between the reactants and the products, among the states that it calculated. In r²SCAN+rVV10 it's from the adsorbed complex to the saddle.", "eV": {"r²SCAN+rVV10": 0.09, "HSE06-D3(BJ)": 0.11, "rev-vdW-DF2": 0.1, "RPBE": 0.08}, "agreement": "The slab's 3 methods with dispersion span 0.02 eV.", "zero_point_term_to_add_eV": {"r²SCAN+rVV10": 0.01}}, {"quantity": "adsorption energy", "definition": "The energy of the adsorbed complex less that of the reactants apart. It's negative where the gas binds, before it reacts. Only places near the reacting sites were searched.", "eV": {"r²SCAN+rVV10": -0.7, "HSE06-D3(BJ)": -0.86, "rev-vdW-DF2": -0.67, "RPBE": 0.08}, "agreement": "The slab's 3 methods with dispersion agree on the sign, and span 0.19 eV, or 27% of r²SCAN+rVV10's value. RPBE, without dispersion, has the opposite sign to r²SCAN+rVV10.", "zero_point_term_to_add_eV": {"r²SCAN+rVV10": 0.01}}, {"quantity": "reaction energy", "definition": "The energy of the path's end less that of the reactants apart. It's negative where the step releases energy. The product is the minimum in which this path ends, relaxed again from a start with unpaired spins, and may not be the lowest.", "eV": {"r²SCAN+rVV10": -2.49, "HSE06-D3(BJ)": -2.5, "rev-vdW-DF2": -2.06, "RPBE": -1.54}, "agreement": "The slab's 3 methods with dispersion agree on the sign, and span 0.44 eV, or 18% of r²SCAN+rVV10's value. RPBE, without dispersion, has the same sign as r²SCAN+rVV10.", "zero_point_term_to_add_eV": {"r²SCAN+rVV10": 0.03}}, {"quantity": "reaction energy to the lowest product found", "definition": "The same equation's energy, to the lowest product of a separate search over sites and conformers, which a learned potential proposed and DFT relaxed. No path to that product was calculated. This case's series take this value. Its route or site, before it relaxed: the two halves go to the two atoms of one dimer. In it Si11 is bonded to Si27, Si23, Ge145 and Si12; Si12 is bonded to Cl146, Si24, Si28 and Si11; Ge145 is bonded to H149, H147, H148 and Si11; Cl146 is bonded to Si12.", "eV": {"r²SCAN+rVV10": -2.73, "HSE06-D3(BJ)": -2.81, "rev-vdW-DF2": -2.51, "RPBE": -1.99}, "agreement": "The slab's 3 methods with dispersion agree on the sign, and span 0.30 eV, or 11% of r²SCAN+rVV10's value. RPBE, without dispersion, has the same sign as r²SCAN+rVV10."}], "rate_constants": {"about": "log₁₀ of rates in s⁻¹ over one saddle at one site, by harmonic transition-state theory. Each takes its method's energies, and r²SCAN+rVV10's quantum vibrations of the atoms that the zero-point terms cover, with those under 50 cm⁻¹ raised to that. The spread is that of the methods with dispersion. It isn't the whole error, since tunnelling, other paths, anharmonic motion and the other atoms' entropy are left out. None is given where a barrier is too low for the theory, or from a molecule that the method binds by under 3kT. They haven't been checked against measurements, and aren't rates of growth or etching.", "tables": [{"of": "From the gas over the saddle. It's for a free site and an ideal gas at 1 Torr, and holds while adsorbed molecules mostly desorb again. None is given where they would mostly fill the site.", "rates": [{"celsius": 600, "log10_per_second": {"r²SCAN+rVV10": null, "HSE06-D3(BJ)": null, "rev-vdW-DF2": 4.5, "RPBE": 0.8}}, {"celsius": 800, "log10_per_second": {"r²SCAN+rVV10": 4.3, "HSE06-D3(BJ)": null, "rev-vdW-DF2": 4.1, "RPBE": 1.0}}, {"celsius": 1000, "log10_per_second": {"r²SCAN+rVV10": 4.0, "HSE06-D3(BJ)": null, "rev-vdW-DF2": 3.8, "RPBE": 1.3}}]}, {"of": "From the adsorbed complex over the saddle. The molecule can desorb instead, so this doesn't rank gases by how readily they react.", "rates": [{"celsius": 400, "log10_per_second": {"r²SCAN+rVV10": 11.2, "HSE06-D3(BJ)": 11.1, "rev-vdW-DF2": 11.2, "RPBE": null}, "spread_in_decades": 0.1}, {"celsius": 600, "log10_per_second": {"r²SCAN+rVV10": 11.4, "HSE06-D3(BJ)": 11.3, "rev-vdW-DF2": 11.3, "RPBE": null}, "spread_in_decades": 0.1}, {"celsius": 800, "log10_per_second": {"r²SCAN+rVV10": 11.5, "HSE06-D3(BJ)": 11.4, "rev-vdW-DF2": 11.5, "RPBE": null}, "spread_in_decades": 0.1}, {"celsius": 1000, "log10_per_second": {"r²SCAN+rVV10": 11.6, "HSE06-D3(BJ)": 11.5, "rev-vdW-DF2": 11.5, "RPBE": null}, "spread_in_decades": 0.1}]}, {"of": "Backwards from the path's end over the saddle.", "rates": [{"celsius": 400, "log10_per_second": {"r²SCAN+rVV10": -1.6, "HSE06-D3(BJ)": -0.6, "rev-vdW-DF2": 1.3, "RPBE": 0.4}, "spread_in_decades": 2.9}, {"celsius": 600, "log10_per_second": {"r²SCAN+rVV10": 1.6, "HSE06-D3(BJ)": 2.4, "rev-vdW-DF2": 3.9, "RPBE": 3.2}, "spread_in_decades": 2.3}, {"celsius": 800, "log10_per_second": {"r²SCAN+rVV10": 3.6, "HSE06-D3(BJ)": 4.3, "rev-vdW-DF2": 5.5, "RPBE": 4.9}, "spread_in_decades": 1.9}, {"celsius": 1000, "log10_per_second": {"r²SCAN+rVV10": 5.0, "HSE06-D3(BJ)": 5.6, "rev-vdW-DF2": 6.6, "RPBE": 6.1}, "spread_in_decades": 1.6}]}]}, "notes": ["HSE06-D3(BJ)'s values are less sure, since the program warned of the surface before the step, the saddle, the path's end and the adsorbed complex (dispersion reference change)."], "states": {"about": "All of these are r²SCAN+rVV10's, unless a key names another method. An atom's number is its place in the cell, and a bonded neighbour is any atom within about 1.3 times the sum of the covalent radii, which at a saddle can be a mere contact. Energies count from the surface before the step, with any arriving gas far away. An imaginary wavenumber is from DFT's curvature along a direction that the optimiser's model gave, so its size is a lower limit. Stiff vibrations are the harmonic ones above 1300 cm⁻¹, of the atoms around the reacting bonds alone. Bader's charges are left out where their basins were doubtful, and on a slab with covalent bonds between like atoms, where their signs can mislead. Löwdin's are on another scale, and are too positive by the electrons that their orbitals miss, as their mean shows. Atoms' moments are Hirshfeld's. A slab's gap and edges are those of the whole thin slab at its k-points, surface states and underside included, so they aren't the material's own. Those points omit Γ, so they can overstate even the slab's gap, and serve only to compare states. Where a molecule has no bound empty level, its LUMO is a state of its box. The dipole is the whole cell's, and is positive where its positive end is on top.", "in_order": [{"state": "the surface before the step", "is": "a minimum", "bonded_neighbours_Å": {"Si10": "Si22 2.33, Si26 2.33, Si9 2.34", "Si11": "Si12 2.34, Si23 2.39, Si27 2.39"}, "loewdin_charges_e": {"Si10": 0.24, "Si11": -0.12, "mean of all atoms": 0.04}, "gap_eV": {"r²SCAN+rVV10": 0.58, "HSE06-D3(BJ)": 0.96}, "band_edges_from_the_vacuum_eV": {"r²SCAN+rVV10": {"highest_filled": -5.34, "lowest_empty": -4.76}, "HSE06-D3(BJ)": {"highest_filled": -5.51, "lowest_empty": -4.55}}, "dipole_e_Å": -0.33}, {"state": "the arriving gas", "is": "a molecule of GeH₃Cl", "lengths_Å": {"Ge145–Cl146": 2.16}, "stiff_vibrations_per_cm": [2168, 2184, 2184], "bonded_neighbours_Å": {"Ge145": "H147 1.52, H149 1.52, H148 1.52, Cl146 2.16", "Cl146": "Ge145 2.16"}, "loewdin_charges_e": {"Ge145": 0.65, "Cl146": -0.29, "mean of all atoms": 0.05}, "homo_lumo_gap_eV": {"r²SCAN+rVV10": 6.65, "HSE06-D3(BJ)": 7.32}}, {"state": "the adsorbed complex", "is": "a minimum off the path, the lowest that was found with the gas whole, which may lie at another site", "energy_eV": -0.7, "lengths_Å": {"Ge145–Cl146": 2.25, "Cl146–Si11": 2.41, "H147–Si10": 2.77}, "stiff_vibrations_per_cm": [2127, 2191, 2213], "bonded_neighbours_Å": {"Si10": "Si22 2.33, Si9 2.34, Si26 2.34", "Si11": "Si23 2.36, Si27 2.36, Si12 2.40, Cl146 2.41", "Ge145": "H149 1.51, H148 1.51, H147 1.52, Cl146 2.25", "Cl146": "Ge145 2.25, Si11 2.41", "H147": "Ge145 1.52"}, "loewdin_charges_e": {"Si10": 0.2, "Si11": 0.26, "Ge145": 0.62, "Cl146": -0.09, "H147": -0.03, "mean of all atoms": 0.04}, "gap_eV": {"r²SCAN+rVV10": 0.61, "HSE06-D3(BJ)": 0.98}, "dipole_e_Å": 0.09, "other_bonds_since_the_reactants": "Si11–Cl146 formed"}, {"state": "the path's start", "is": "a minimum", "energy_eV": -0.64, "lengths_Å": {"Ge145–Si11": 4.02, "Cl146–Si10": 2.45, "Ge145–Cl146": 2.24}}, {"state": "the saddle", "is": "a saddle", "energy_eV": -0.61, "lengths_Å": {"Ge145–Si11": 3.71, "Cl146–Si10": 2.41, "Ge145–Cl146": 2.24}, "angles_deg": {"Cl146–Ge145–Si11": 121, "Ge145–Cl146–Si10": 111}, "imaginary_wavenumber_per_cm": 29, "stiff_vibrations_per_cm": [2170, 2205, 2227], "bonded_neighbours_Å": {"Si10": "Si22 2.36, Si26 2.36, Si9 2.40, Cl146 2.41", "Si11": "Si12 2.33, Si27 2.38, Si23 2.39", "Ge145": "H149 1.51, H148 1.51, H147 1.52, Cl146 2.24", "Cl146": "Ge145 2.24, Si10 2.41"}, "loewdin_charges_e": {"Si10": 0.26, "Si11": -0.19, "Ge145": 0.62, "Cl146": -0.09, "mean of all atoms": 0.04}, "gap_eV": {"r²SCAN+rVV10": 0.57, "HSE06-D3(BJ)": 0.95}, "dipole_e_Å": 0.16}, {"state": "the path's end", "is": "a minimum", "energy_eV": -2.49, "lengths_Å": {"Ge145–Si11": 2.39, "Cl146–Si10": 2.08, "Ge145–Cl146": 3.83}, "stiff_vibrations_per_cm": [2124, 2140, 2146], "bonded_neighbours_Å": {"Si10": "Cl146 2.08, Si22 2.36, Si26 2.36, Si9 2.40", "Si11": "Si23 2.36, Si27 2.37, Si12 2.39, Ge145 2.39", "Ge145": "H148 1.52, H149 1.52, H147 1.53, Si11 2.39", "Cl146": "Si10 2.08"}, "loewdin_charges_e": {"Si10": 0.37, "Si11": 0.06, "Ge145": 0.27, "Cl146": -0.23, "mean of all atoms": 0.04}, "moments_muB": {"cell": 0.0, "Si12": -0.57, "Si9": 0.57}, "gap_eV": {"r²SCAN+rVV10": 0.56, "HSE06-D3(BJ)": 0.89}, "dipole_e_Å": -0.3}]}, "structures": {"about": "Positions in Å of the reacting groups and the atoms that hold them, with the vacuum along +z. The slab is periodic in its plane, so two bonded atoms may be printed a cell apart. The minima and saddles are r²SCAN+rVV10's.", "the path's start": "Si9 0.63 7.69 15.32; Si10 2.96 7.68 14.74; Si11 8.31 7.69 15.25; Si12 10.55 7.69 14.54; Si22 3.73 5.67 13.78; Si23 7.79 5.88 13.79; Si26 3.72 9.69 13.77; Si27 7.79 9.50 13.80; Ge145 5.35 6.14 17.48; Cl146 4.04 7.87 16.93; H147 4.41 5.21 18.23; H148 5.86 5.61 16.16; H149 6.40 6.83 18.34", "the saddle": "Si9 0.55 7.69 15.28; Si10 2.89 7.68 14.77; Si11 8.38 7.68 15.22; Si12 10.59 7.69 14.51; Si22 3.71 5.68 13.80; Si23 7.80 5.87 13.78; Si26 3.71 9.68 13.82; Si27 7.79 9.50 13.80; Ge145 5.53 6.70 17.39; Cl146 3.50 7.61 17.10; H147 5.30 5.67 18.48; H148 5.81 6.12 16.02; H149 6.36 7.89 17.80", "the path's end": "Si9 0.80 7.69 14.93; Si10 3.21 7.69 14.93; Si11 8.48 7.69 15.02; Si12 10.86 7.69 14.87; Si22 3.74 5.69 13.79; Si23 7.79 5.81 13.76; Si26 3.74 9.68 13.79; Si27 7.79 9.57 13.76; Ge145 7.74 7.68 17.29; Cl146 3.93 7.69 16.88; H147 8.96 7.66 18.20; H148 6.90 6.44 17.57; H149 6.92 8.93 17.59"}, "notes_on_the_results": {"doubts": ["A further relaxation, which began with an unpaired electron on each lone dangling bond, lowered the path's end by 0.24 eV in r²SCAN+rVV10, and the values use that form. The way to it wasn't calculated, and any other state with two such bonds may be too high by about as much.", "The program warned of the lowest product in HSE06-D3(BJ) (dispersion reference change).", "At the saddle none of the step's own bonds is clearly forming or breaking: each is either well beyond a bond's length or little changed by the unstable mode, in which H149 moves most. So it's either a very loose saddle or that of another motion on the way, such as a group's turning. Values that rest on it are this path's, and a better path may lie lower."]}, "run_times": ["relaxations with the learned potential PET-MAD and D3(BJ) (144 atoms): 34 s on 8 vCPUs (AMD EPYC).", "r²SCAN+rVV10 relaxation in our DFT code, with the learned potential PET-MAD choosing the steps, 14 runs (144 to 151 atoms): 44 to 746 s each on 16 vCPUs (AMD EPYC, Intel Xeon).", "r²SCAN+rVV10 single point in our DFT code, with a search for lower electronic states, 16 runs (144 to 149 atoms): 110 to 618 s each on 16 vCPUs (AMD EPYC, Intel Xeon).", "search for the step's paths with the learned potential PET-MAD and D3(BJ) (149 atoms): 10,177 s on 16 vCPUs (AMD EPYC).", "r²SCAN+rVV10 relaxation of a molecule in our DFT code, with the learned potential PET-MAD choosing the steps (5 atoms): 51 s on 8 vCPUs (Intel Xeon).", "r²SCAN+rVV10 single point of a molecule in our DFT code, with a search for lower electronic states (5 atoms): 28 s on 8 vCPUs (AMD EPYC).", "r²SCAN+rVV10 search for saddles and their ends in our DFT code, with the learned potential PET-MAD choosing the steps (149 atoms): 1,217 s on 16 vCPUs (AMD EPYC).", "rev-vdW-DF2 single point of a molecule in our DFT code, with a search for lower electronic states (5 atoms): 19 s on 8 vCPUs (AMD EPYC).", "RPBE single point of a molecule in our DFT code, with a search for lower electronic states (5 atoms): 12 s on 8 vCPUs (AMD EPYC).", "HSE06-D3(BJ) single point of a molecule in our DFT code, with a search for lower electronic states (5 atoms): 21 s on 8 vCPUs (AMD EPYC).", "rev-vdW-DF2 single point in our DFT code, with a search for lower electronic states, 2 runs (144 to 149 atoms): 54 to 103 s each on 16 vCPUs (AMD EPYC, Intel Xeon).", "RPBE single point in our DFT code, with a search for lower electronic states, 2 runs (144 to 149 atoms): 43 to 53 s each on 16 vCPUs (AMD EPYC).", "HSE06-D3(BJ) single point in our DFT code, with a search for lower electronic states (144 atoms): 22 s on one H200.", "rev-vdW-DF2 single points on 3 structures in our DFT code, with a search for lower electronic states (149 atoms): 279 s on 16 vCPUs (AMD EPYC).", "RPBE single points on 3 structures in our DFT code, with a search for lower electronic states (149 atoms): 434 s on 16 vCPUs (Intel Xeon).", "HSE06-D3(BJ) single points on 3 structures in our DFT code, with a search for lower electronic states (149 atoms): 63 s on one H100.", "r²SCAN+rVV10 force constants by finite differences in our DFT code, 4 runs (144 to 149 atoms): 545 to 4,581 s each on 16 vCPUs (AMD EPYC, Intel Xeon).", "r²SCAN+rVV10 force constants by finite differences in our DFT code (5 atoms): 81 s on 8 vCPUs (AMD EPYC).", "search for the lowest product with the learned potential PET-MAD and D3(BJ) (149 atoms): 513 s on 16 vCPUs (AMD EPYC).", "HSE06-D3(BJ) single point in our DFT code, with a search for lower electronic states (149 atoms): 22 s on one H100."]}